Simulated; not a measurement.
{"material": "amorphous Ti₅₈Nb₁₉Al₁₄La₉ oxide", "nominal_atomic_percent": {"Al": 4.7, "La": 3.02, "Nb": 6.38, "O": 66.44, "Ti": 19.46}, "how_its_cells_were_made": "The learned potential PET-MAD-S 1.6 cooled 6 melts of about 99 atoms (starting temperature 2800 to 3400 K) at 61 to 75 K/ps, with its pressure corrected to DFT's, to 45% of their starting temperature, and then to 300 K in a few ps. VASP, in r²SCAN+rVV10 without spin, then relaxed each glass's atoms and volume at 0 K. Springs kept the hot anions from pairing. So fast a quench leaves more disorder than a real glass has, and the composition may really crystallise or unmix.", "cell": "Number 3 of 6. One cell's values scatter about the glass's.", "atoms_in_the_cell": {"Al": 5, "La": 3, "Nb": 6, "O": 65, "Ti": 19}, "structure": {"method": "A learned potential's quench, last relaxed in r²SCAN+rVV10 by our DFT code.", "cubic_cell_side_angstrom": 10.602, "positions_angstrom": {"Al": [[9.27, 0.73, 4.69], [8.83, 7.86, 8.73], [4.13, 2.74, 10.18], [9.65, 1.84, 7.67], [10.5, 5.43, 4.33]], "La": [[10.21, 7.24, 1.45], [1.75, 3.56, 2.37], [2.52, 7.31, 4.11]], "Nb": [[0.78, 10.46, 2.23], [7.69, 3.62, 5.36], [8.82, 8.32, 5.11], [5.77, 7.47, 6.81], [6.56, 1.11, 0.92], [3.57, 7.35, 0.51]], "O": [[10.4, 2.9, 1.36], [9.14, 3.37, 6.77], [10.2, 0.74, 6.21], [0.92, 2.26, 7.81], [0.98, 8.31, 7.37], [1.69, 7.88, 0.44], [5.88, 4.62, 1.2], [3.48, 8.9, 9.77], [4.3, 5.55, 3.28], [8.42, 1.18, 0.41], [4.74, 0.29, 1.21], [8.12, 7.39, 10.49], [3.92, 2.93, 1.39], [3.5, 1.21, 9.4], [8.79, 8.73, 7.05], [0.31, 5.16, 10.5], [2.03, 6.72, 8.82], [8.7, 5.2, 1.48], [10.24, 0.67, 8.93], [10.45, 0.88, 3.43], [10.33, 8.48, 9.62], [7.15, 7.06, 5.37], [3.02, 5.51, 0.42], [5.86, 2.15, 10.21], [4.35, 0.5, 6.83], [0.79, 6.3, 5.63], [0.96, 0.28, 0.24], [5.69, 2.78, 6.13], [5.85, 10.02, 8.99], [3.8, 7.92, 2.16], [9.4, 3.18, 9.15], [8.05, 1.97, 4.68], [6.86, 9.69, 1.03], [9.77, 9.61, 1.46], [7.0, 4.64, 7.11], [8.34, 9.85, 4.28], [6.4, 4.55, 4.09], [2.22, 1.54, 5.65], [6.16, 2.09, 2.46], [3.94, 2.86, 3.82], [6.79, 6.9, 2.45], [6.36, 9.45, 6.21], [9.5, 6.25, 8.03], [3.39, 3.6, 6.38], [2.33, 1.04, 2.45], [1.34, 4.67, 7.76], [8.94, 4.64, 4.55], [4.74, 5.9, 6.65], [1.27, 8.84, 2.85], [2.64, 9.45, 5.39], [0.96, 5.75, 2.91], [4.83, 7.91, 4.76], [0.06, 9.03, 5.2], [9.51, 7.06, 3.92], [5.5, 7.18, 0.01], [4.6, 0.45, 4.27], [1.98, 10.3, 8.22], [7.93, 1.12, 7.54], [6.91, 7.57, 8.26], [4.37, 3.99, 8.91], [4.29, 8.56, 7.28], [7.69, 4.86, 9.79], [8.19, 9.55, 9.31], [0.88, 3.85, 4.74], [2.11, 3.07, 10.1]], "Ti": [[9.53, 10.44, 10.4], [4.5, 9.69, 5.52], [6.64, 8.64, 10.27], [1.08, 9.97, 6.31], [4.14, 1.25, 2.55], [7.35, 10.12, 7.67], [7.12, 5.84, 0.72], [5.02, 4.17, 7.25], [9.5, 3.93, 0.3], [8.52, 4.58, 8.2], [5.93, 6.48, 3.87], [1.55, 8.57, 9.23], [0.73, 6.4, 7.41], [4.07, 1.97, 5.51], [1.9, 4.87, 9.64], [4.05, 10.24, 8.53], [1.59, 3.17, 6.28], [5.16, 3.97, 2.72], [1.51, 1.32, 9.29]]}}, "density": {"method": "The volume that VASP's r²SCAN+rVV10 gave after the learned potential's quench.", "known_error": "It was 4% from the measured density (root mean square) in 45 oxide glasses and dense films.", "g_per_cm3": 4.26}, "thermal_conductivity": {"method": "Calculated by the harmonic theory of Allen and Feldman, in r²SCAN+rVV10 without spin, by our plane-wave PAW DFT code. That relaxed the cell's atoms again at its volume, to 0.003 eV/Å, and found its force constants by perturbation theory, at 500 eV and Γ. They were interpolated to 4×4×4 wavevectors, with the long-ranged forces of the Born charges. A mode's diffusivity sums its couplings to the others by the heat flux, and we gave that sum's delta function a Gaussian's standard deviation of 1.2 meV, which is four spacings of the lower half of the modes. The modes have Bose–Einstein statistics, and the structure is frozen at every temperature. Anharmonicity, the long free paths of sound waves, any electrons' heat and a film's interfaces are left out.", "known_error": "It usually reads low, and it failed its check on films. For about 55 bulk oxide glasses at room temperature, it gave a median 0.8 of the measured value, and 0.65 to 1.1 for eight in ten. About a quarter of those were measured as diffusivities, which we multiplied by our own heat capacities. For 19 oxide and nitride films the median was 0.8 too, but that range was 0.5 to 1.6, and it predicted the changes between one laboratory's films no better than assuming none. In–Zn and In–Ga–Zn oxides read 0.45 to 0.75, and no oxide of Hf or Zr could be checked. Other temperatures are nearly unchecked, and the cold values can be much lower still, as Si₃N₄'s was at 100 K.", "at_300_k_w_per_m_k": 0.958, "along_x_y_and_z_at_300_k_w_per_m_k": [1.02, 1.01, 0.84], "by_temperature_w_per_m_k": {"100 K": 0.42, "150 K": 0.62, "200 K": 0.769, "250 K": 0.878, "300 K": 0.958, "400 K": 1.06, "500 K": 1.12, "600 K": 1.15}}, "dielectric_response": {"method": "Perturbation theory in r²SCAN+rVV10 by our DFT code, on a shifted 2×2×2 mesh, with the ions' part from the harmonic modes at Γ. One soft mode can dominate that part in a cell.", "known_error": "These weren't themselves checked against measurements. In 356 oxide cells both constants were a median 2% above those of a method in VASP, whose static constant erred by about 25% against measured oxides. That one was 1.6 to 1.8 times too high for five of nine films with much La or Zr, and only 0.4 to 0.6 of the four highest measured constants, those of Nb₂O₅, SrTa₂O₆, LaLuO₃ and a bismuth borate.", "electronic_dielectric_constant": 4.73, "static_dielectric_constant": 21.6, "mean_born_charges_e": {"Al": 3.49, "La": 4.54, "Nb": 5.63, "O": -2.44, "Ti": 4.93}}, "run_times": ["r²SCAN+rVV10 relaxation, perturbation theory with a field and Allen–Feldman sums in our DFT code (98 atoms): 496 s on 16 vCPUs (AMD EPYC)."]}